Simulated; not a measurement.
{"formula": "Sr4AlRuO8", "space_group": "Cmmm", "property": "band gap and magnetic moments under pressure", "method": {"name": "r²SCAN, from cells of slightly less and more volume with the shape and atoms relaxed, at 0 K", "program": "dft", "known_error": "In our tests of r²SCAN on nine mostly stiff crystals without moments, the gap's dE/d ln V was on average 1.0 eV from the measured one and its dE/dP 7 meV per GPa, though a soft crystal's error per GPa can be many times that, and those tests say nothing of a magnet's slopes."}, "notes": ["The remaining notes are on the crystal's structure and ground state.", "r²SCAN can choose the wrong magnetic order, or give one to a crystal that really has none."], "caution": "Some of these results are doubtful; see the notes after them.", "values": {"gap_slope_with_pressure_meV_per_GPa": -0.2, "gap_slope_with_log_volume_eV": 0.03, "least_direct_gap_slope_with_log_volume_eV": -0.11, "log_moment_slope_with_log_volume": 0.15, "hydrostatic_bulk_modulus_GPa": 134}, "structure": {"cell": {"a": 5.434, "b": 12.527, "c": 5.431}, "sites": [["Sr", "4i", 0, 0.3528, 0], ["Sr", "4j", 0, 0.1435, 0.5], ["Al", "2a", 0, 0, 0], ["Ru", "2c", 0.5, 0, 0.5], ["O", "4i", 0, 0.1541, 0], ["O", "4j", 0, 0.3408, 0.5], ["O", "8o", 0.2486, 0, 0.249]], "relaxed_in": "r²SCAN", "starting_structure": "a calculated one, made by putting other elements into a structure from the Materials Project or the Crystallography Open Database and relaxing it with the learned potential PET-OMat"}, "ground_state": {"method": "r²SCAN", "program": "dft", "energy_above_hull_meV_per_atom": 0, "band_gap_eV": 1.33, "magnetic_order": "antiferromagnetic"}, "notes_on_the_results": {"notes": ["With 2% less and more volume (steps of 0.02 in ln V), and the shape and atoms relaxed, in the same magnetic order, the pressure changes by +2.82 and −2.55 GPa, which is a bulk modulus of 134 GPa. Each 1% of volume changes a by 0.35%, b by 0.30% and c by 0.35%.", "The r²SCAN gap changes by 0 meV when squeezed and by +1 meV when stretched, so dE/d ln V is 0.03 eV and dE/dP is −0.2 meV per GPa.", "The least direct gap changes by +2 meV when squeezed and by −2 meV when stretched, so its dE/d ln V is −0.11 eV and its dE/dP is 0.8 meV per GPa.", "The integral of the spin density's size, which is 0.22 μB per atom, changes by −0.30% when squeezed and by +0.29% when stretched, so d ln m/d ln V is 0.15.", "A slope of under 1 eV in the volume is within the method's error, so even its sign is unsure.", "The remaining notes are on the crystal's structure and ground state.", "Without a U, the gap in r²SCAN of a compound with moments on an open d shell can be several times too narrow.", "The ground state leaves out spin–orbit coupling, which is strong on Ru, and can change or remove the moments, and with them the order and any gap."]}, "run_times": {"this_property": ["r²SCAN relaxation in a fixed cell, 7 runs (28 atoms, 120 k-points, spin-polarised): from 24 s (2 steps) to 51 s (4 steps) on 16 vCPUs (AMD EPYC), summing to 4.5 min.", "r²SCAN single point with band energies, 3 runs (28 atoms, 120 k-points, bands at 49 k-points, spin-polarised): 31 to 38 s each on 16 vCPUs (AMD EPYC), summing to 1.7 min.", "Together these used 99 vCPU-minutes."]}}